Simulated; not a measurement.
{"formula": "Nb2PdAl3", "space_group": "P6_3/mmc", "property": "plasma frequency and Fermi velocity", "method": {"name": "r²SCAN", "program": "The DFT code and BoltzTraP2 26.3.1", "known_error": "In our tests on 28 metals, its plasma frequencies missed the measured ones by 13% in the median and were mostly too high, most of all in the magnets Fe and FeSn, at 1.7 and 2.6 times the measured."}, "notes": ["BoltzTraP2 interpolated the bands from 1440 irreducible k-points. The sums over the Fermi surface are at 300 K, without spin–orbit coupling. The plasma frequency is Drude's, unscreened. All electrons are taken to have one mean free path λ, which isn't calculated. Correlations that make electrons heavier are left out."], "structure": {"cell": {"a": 5.213, "c": 7.952}, "sites": [["Nb", "4f", "1/3", "2/3", 0.0724], ["Pd", "2a", 0, 0, 0], ["Al", "6h", 0.8291, 0.6582, 0.25]], "relaxed_in": "r²SCAN", "starting_structure": "a calculated one from the Open Quantum Materials Database"}, "values": {"plasma_frequency_eV": 2.8, "rms_fermi_velocity_1e5_m_per_s": 4.45, "resistivity_times_mean_free_path_1e-16_ohm_m2": 29.8, "lowest_plasma_frequency_eV": 2.1, "highest_plasma_frequency_eV": 3.83, "resistivity_times_mean_free_path_along_best_axis_1e-16_ohm_m2": 16.9, "resistivity_times_mean_free_path_along_worst_axis_1e-16_ohm_m2": 48.1}, "ground_state": {"method": "r²SCAN", "program": "dft", "energy_above_hull_meV_per_atom": 0, "magnetic_order": "none"}, "notes_on_the_results": {"notes": ["The plasma frequency is 2.10 eV in the ab plane and 3.83 along c, with a root mean square of 2.80. On their own k-mesh, these sums have 0.24 states per eV and atom at the Fermi level.", "The resistivity times λ is 48.1 × 10⁻¹⁶ Ω m² in the ab plane and 16.9 along c, with a harmonic mean of 29.8."]}, "run_times": {"this_property": ["r²SCAN single point with band energies (12 atoms, 320 k-points, bands at 48 k-points): 16 s on 4 vCPUs (AMD EPYC).", "r²SCAN single point with band energies, 8 runs (12 atoms, 320 k-points): from 12 s (bands at 105 k-points) to 24 s (bands at 1,440 k-points) on 16 vCPUs (AMD EPYC), summing to 2.1 min.", "BoltzTraP2, band interpolation and Boltzmann transport, 5 runs (12 atoms, 5 bands): from 4 s (48 irreducible k-points) to 20 s (1,440 irreducible k-points) on 4 vCPUs (Intel Xeon), summing to 49 s.", "Together these used 38 vCPU-minutes."]}}